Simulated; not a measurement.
{"formula": "HfAsTe", "space_group": "Immm", "property": "optical response and colour of a metal", "method": {"name": "r²SCAN", "program": "dft", "known_error": "In our tests on 21 metals, its reflectance near 633 nm missed the measured one by 4 percentage points in the median, but by 19 to 28 in copper, TiN and AuAl₂, and in an earlier test by 38 in VN."}, "notes": ["The spectrum is that of independent particles, without local fields or spin–orbit coupling. The free electrons' damping isn't calculated, but taken as 0.1 eV. The transitions between bands are smeared by 0.1 eV, and their lifetimes, which would smooth peaks and dips, are left out.", "A reflectance is a flat surface's at normal incidence, and the colour is that of its mirror reflection in daylight. They and ε are means over polarisations. The film is free-standing and has that mean ε, and the sunlight is AM1.5G. The sphere is far smaller than the wavelength, and a value for a range is a mean over photon energy. The dip is the lowest clear local minimum from 390 to 750 nm, and its place is only rough.", "The lowest plasmon is taken as the first energy at which ε₁ rises through zero with an ε₂ under 2, or under 5 if that zero is sharp. The strongest peak of energy loss can lie far higher. Over 8 eV ε₁ often grazes zero, so the plasmon can be many eV wide, and another zero could have counted. Its energy hasn't been tested against measurement."], "structure": {"cell": {"a": 3.723, "b": 5.409, "c": 13.408}, "sites": [["Hf", "4i", 0, 0, 0.3805], ["As", "4g", 0, 0.2425, 0], ["Te", "4j", 0.5, 0, 0.2098]], "relaxed_in": "r²SCAN", "starting_structure": "a calculated one, made by putting other elements into a structure from the Materials Project or the Crystallography Open Database and relaxing it with the learned potential PET-OMat"}, "values": {"unscreened_plasma_energy_of_free_electrons_eV": 1.68, "least_unscreened_plasma_energy_over_polarisations_eV": 1.31, "polarisation_of_plasmon_and_onset": "along a", "lowest_plasmon_eV": 19.08, "interband_onset_eV": null, "reflectance_percent": {"450 nm": 37, "550 nm": 41, "633 nm": 41, "650 nm": 42}, "permittivity_at_633_nm": {"ε1": 4.9, "ε2": 11}, "dip_in_reflectance": {"wavelength_nm": 440, "reflectance_percent": 37}, "interband_ε2": {"0.5 eV": 23, "0.75 eV": 22, "1 eV": 26, "1.25 eV": 40, "1.5 eV": 21, "2 eV": 10, "3 eV": 11, "5 eV": 13}, "colour_CIELAB": {"L*": 70, "a*": -1, "b*": 3, "C*": 3}, "sunlight_absorbed_by_an_opaque_piece_percent": 52, "daylight_through_a_10_nm_film_percent": 36, "width_of_hyperbolic_range_eV": 0.0, "absorption_of_a_small_sphere_in_water_um2_per_um3": {"400 to 700 nm": 12, "700 to 1350 nm": 5.3}, "mean_interband_ε2_from_800_to_2500_nm": 28}, "ground_state": {"method": "r²SCAN", "program": "dft", "energy_above_hull_meV_per_atom": 22, "magnetic_order": "none"}, "notes_on_the_results": {"notes": ["The free electrons' plasma energy is 1.68 eV (2.1 along a, 1.3 along b and 1.5 along c). The plasmon is given for light polarised along a, where the crystal conducts best. That polarisation's ε₁ first rises through zero at 0.24 eV, but with an ε₂ of 67 that is too damped to count as a plasmon. The lowest zero that is sharp, or has little loss, is the plasmon at 19.08 eV.", "Up to 8 eV, the mean ε₂ of the transitions between bands has local peaks of 47 at 1.2 eV and 18 at 3.8 eV. For light polarised along a, the ε₂ of the transitions between bands is already over 1 at 0.3 eV, the lowest energy that is looked at, so no onset is given. A clear window, in which it stays under 1 just above the plasmon, is looked for only where the plasmon lies under 5 eV.", "At 633 nm, by axis, ε is 6.3 + 7.5i along a, −4.0 + 15i along b and 12 + 9.5i along c. Depending on the polarisation, it reflects 31% along a, 55% along b and 38% along c, a contrast of 24 points.", "The absorption of a small sphere of it in water has no strong, clear peak between 0.5 and 5 eV, but rises to 35 μm² per μm³ by 5 eV. The sphere's plasmon needs ε₁ near −3.5 and a small ε₂.", "From 1.24 eV to 2.14 eV, ε₁ is negative for one polarisation and positive for another, and that is the widest of several such stretches. But to count as hyperbolic it has to be larger in size than ε₂ in both, and no such range is 0.05 eV wide. Within that stretch it comes nearest at 1.84 eV, where ε is 3.6 + 8.1i along a, −7.4 + 20i along b and 12 + 10i along c."]}, "run_times": {"this_property": ["r²SCAN single point with independent-particle optics (6 atoms, 480 k-points, 240-point k-mesh for the optics, 107 bands, k·p interpolation between the k-points): 70 s on 4 vCPUs (AMD EPYC)."]}}